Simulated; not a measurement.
{"material": "amorphous SiO₂/largely crystalline HfO₂ with an oxide layer of 50% Lu and 50% Y", "family": "dipole layers between amorphous silica and largely crystalline hafnia", "design": {"dopant": "Lu", "codopant": "Y", "share": 50}, "added_cations_1e14_per_cm2": {"Lu": 3.63, "Y": 3.63}, "method": "Learned potentials made this structure. NEP89 quenched the two films, and PET-MAD relaxed them, and then, with every mass set to 25 u, melted the middle of the stack at 5000 K, held it at 3200 K for 4.5 ps, cooled it to 1400 K in 9 ps and then to 100 K, and relaxed it. r²SCAN at 500 eV (PAW, Γ point, dipole correction) then relaxed it for up to 12 steps, towards 0.12 eV/Å. Atoms tagged 0 stayed where the potentials put them, and those tagged 2 moved as one body. The undoped stacks' and crystalline oxides' values were calculated beforehand in the DFT code, with the same PAW files. A threshold shift is the vacuum step of a blank, which is the same stack with a layer of HfO₂, less this stack's.", "check_against_measurements": "This method missed its check: for six elements, differences between mean shifts were 0.32 V off, where 0.25 was allowed and predicting no change gives 0.44. That supports a large change's direction, and not its size. The other quantities are unchecked. No measured shift was compared for Lu. Measured with Y alone, in other stacks: −0.14 V for 0.1 nm of its oxide, and −0.22 V for 0.7 nm (Zheng et al., IEEE Transactions on Electron Devices, 2022).", "limits": "There is no silicon channel, gate metal or fixed charge, and the layer was put at the interface by hand. The potentials have no explicit long-range electrostatics. PET-MAD's energies favour large dipoles more than r²SCAN's do, so it probably exaggerates differences between layers. The slab's free faces can set its gap. The melt's height is fixed by an assumed volume for each oxide, which the added thickness mostly repeats.", "note": "This is one small glass. Its step scatters from glass to glass by 0.6 to 1.2 V, depending on the layer, so only the mean of many is a prediction. A state's shares are as the DFT code divides it among the atoms, and another division would give other shares.", "zero_of_the_shifts": "The blank only adds HfO₂ to HfO₂, which should shift nothing, yet its vacuum step lies 0.26 ± 0.05 V from that of the stack with no layer, for an unknown cause. So the zero of these shifts is unsure by about that much, and those from the blank were mostly more negative than the measured ones.", "threshold_shift_of_all_cells_V": {"mean": -0.373, "standard_error": 0.077, "cells": 128, "mean_from_the_stack_with_no_layer": -0.108}, "r2SCAN": {"vacuum_step_hafnia_less_silica_eV": -0.927, "slab_gap_eV": 4.379, "highest_filled_state_shares": {"Si": 0.0, "O": 0.95, "Hf": 0.04, "Y": 0.0, "Lu": 0.0}, "lowest_empty_state_shares": {"Si": 0.07, "O": 0.63, "Hf": 0.06, "Y": 0.07, "Lu": 0.18}, "threshold_shift_V": -0.857, "largest_force_left_eV_per_angstrom": 0.095, "dopants": {"Lu": {"effective_coordination_number": 4.79, "oxygen_bond_angstrom": 2.198, "share_of_its_oxygens_on_Si": 0.53, "share_of_its_oxygens_on_Hf": 0.47}, "Y": {"effective_coordination_number": 5.22, "oxygen_bond_angstrom": 2.235, "share_of_its_oxygens_on_Si": 0.43, "share_of_its_oxygens_on_Hf": 0.62}}, "Si_O_Si_bridges": 41, "oxygens_on_one_Si": 14, "O_O_bonds": 0}, "structure_from_the_learned_potentials": {"cell_angstrom": [10.5, 10.5, 29.0], "elements": "Si Si Si O O Si O Si O O O O O Si O Si O Si O O O Si O O Si O O O O O Si Si Si O Si Si O Si O O O O Si O Si O O O O O Si Si O O O Si Si O O O Si O O Si O O O O O O O O O O Hf O Hf Hf Hf O O Hf O O O O O O Hf Hf O Hf Hf O O Hf Hf O O Hf Hf Hf O O O Hf O Hf O Hf Hf O O O O O Hf O O Hf O O O O O O O O O O Hf O O O O O Hf O O Hf O O O Hf O O O Y Y O O Lu O O O O Y O O O Lu Y Lu Lu", "tags": "01111111100001010101110111110010001100111110011111000000000100001001011121112222112112211221212212122121211122121112112211112121121122212122222111111111111111111111", "positions_angstrom": [[6.223, 4.49, 6.508], [5.797, 4.301, 9.554], [8.246, 2.809, 10.607], [10.365, 5.369, 14.266], [8.31, 9.367, 16.253], [0.654, 5.967, 10.832], [0.798, 5.059, 9.466], [6.606, 5.426, 16.376], [9.666, 6.386, 11.306], [4.187, 0.811, 5.858], [7.568, 8.087, 5.96], [6.368, 3.982, 8.036], [7.666, 4.291, 5.76], [5.418, 1.39, 13.833], [9.73, 7.758, 7.441], [4.131, 2.249, 11.207], [4.166, 2.169, 8.052], [8.33, 1.63, 13.45], [9.373, 4.705, 7.695], [8.48, 2.634, 12.208], [4.631, 8.438, 19.872], [1.974, 0.268, 11.802], [4.89, 8.663, 6.313], [2.595, 1.776, 11.497], [6.997, 9.645, 12.42], [5.338, 5.829, 9.588], [4.973, 7.924, 11.114], [6.928, 9.759, 10.821], [3.679, 10.112, 8.151], [10.27, 10.38, 7.168], [7.367, 10.473, 9.403], [9.988, 9.17, 8.182], [6.169, 7.696, 6.768], [6.127, 0.39, 8.333], [5.093, 7.432, 9.568], [1.47, 5.53, 13.681], [9.416, 6.224, 5.411], [9.2, 7.764, 5.906], [9.617, 3.266, 9.944], [1.365, 5.221, 12.084], [4.938, 2.335, 12.6], [2.628, 9.625, 10.777], [2.208, 8.45, 9.685], [8.571, 9.499, 8.859], [10.389, 3.931, 8.707], [3.546, 7.765, 8.993], [7.883, 1.424, 9.891], [7.076, 3.927, 10.492], [1.592, 7.294, 10.636], [7.129, 8.214, 13.138], [9.216, 4.729, 6.065], [3.746, 9.859, 6.531], [6.428, 7.874, 8.392], [5.076, 3.48, 5.903], [2.205, 9.547, 5.991], [0.645, 10.102, 5.835], [0.906, 2.618, 6.166], [0.977, 9.071, 8.802], [0.717, 1.18, 5.363], [4.519, 3.53, 10.294], [3.995, 2.358, 6.432], [5.842, 6.102, 6.47], [2.51, 2.918, 6.04], [4.596, 0.791, 8.814], [4.674, 0.944, 10.392], [0.59, 2.769, 7.786], [10.373, 3.712, 5.489], [0.396, 0.282, 11.945], [10.183, 8.895, 5.14], [2.465, 10.112, 13.245], [6.929, 1.9, 14.221], [2.478, 4.447, 14.259], [9.896, 4.596, 22.038], [6.299, 8.594, 17.764], [8.182, 4.568, 18.646], [1.236, 8.52, 19.916], [1.146, 0.461, 22.331], [6.395, 8.369, 23.428], [2.891, 3.122, 23.43], [6.395, 9.843, 22.039], [3.466, 3.165, 17.953], [9.94, 2.054, 19.683], [6.395, 1.87, 21.845], [9.761, 6.001, 18.138], [1.048, 9.255, 15.971], [4.643, 1.826, 23.803], [1.145, 1.831, 23.803], [4.662, 0.744, 20.153], [6.456, 2.001, 19.774], [9.895, 3.124, 23.43], [2.896, 9.846, 22.044], [9.907, 7.33, 19.751], [6.392, 3.121, 23.43], [2.871, 8.5, 17.875], [1.145, 7.079, 23.804], [9.898, 8.374, 23.432], [8.139, 9.927, 18.248], [2.896, 1.873, 21.845], [8.118, 5.988, 20.168], [4.645, 0.459, 22.33], [4.643, 5.707, 22.323], [1.129, 9.954, 18.473], [6.398, 7.119, 21.841], [1.243, 3.266, 19.601], [8.141, 1.826, 23.801], [2.484, 7.882, 15.945], [6.538, 0.708, 18.175], [2.945, 2.081, 19.673], [8.146, 7.076, 23.797], [1.144, 5.712, 22.327], [6.363, 7.396, 19.627], [1.141, 4.273, 23.857], [8.251, 3.2, 20.107], [6.46, 3.473, 18.377], [4.641, 3.244, 20.143], [4.644, 4.267, 23.851], [1.11, 4.824, 18.198], [1.067, 6.001, 20.109], [9.901, 1.875, 21.847], [2.896, 8.371, 23.43], [4.779, 5.965, 20.157], [2.982, 5.741, 18.356], [2.735, 0.657, 18.173], [8.201, 0.696, 20.148], [8.143, 4.268, 23.853], [9.742, 3.427, 18.037], [9.898, 9.846, 22.043], [9.984, 8.629, 18.153], [7.936, 4.483, 16.415], [6.394, 4.593, 22.038], [2.91, 7.29, 19.705], [9.929, 0.659, 18.162], [4.646, 7.074, 23.797], [2.894, 7.123, 21.843], [9.906, 7.125, 21.844], [1.116, 0.723, 20.17], [8.144, 5.708, 22.326], [9.792, 8.129, 14.14], [2.892, 4.595, 22.042], [8.145, 0.457, 22.33], [4.647, 9.516, 23.855], [8.144, 9.518, 23.856], [1.147, 9.521, 23.86], [4.736, 4.558, 18.629], [7.101, 6.597, 15.356], [4.454, 1.495, 15.077], [8.068, 8.499, 19.753], [3.41, 3.321, 15.762], [0.107, 10.102, 13.999], [6.522, 5.973, 18.001], [5.664, 10.316, 13.23], [6.47, 8.582, 15.46], [1.224, 6.522, 16.557], [9.582, 1.731, 14.47], [1.304, 3.704, 16.541], [8.28, 0.054, 12.976], [9.876, 3.581, 15.708], [5.128, 4.774, 16.275], [4.314, 8.343, 15.011], [2.167, 7.063, 13.897], [8.788, 6.689, 13.137], [4.639, 10.006, 18.343], [3.718, 8.393, 12.85], [9.856, 7.648, 16.27]]}, "structure_after_r2SCAN": {"cell_angstrom": [10.5, 10.5, 29.0], "elements": "Si Si Si O O Si O Si O O O O O Si O Si O Si O O O Si O O Si O O O O O Si Si Si O Si Si O Si O O O O Si O Si O O O O O Si Si O O O Si Si O O O Si O O Si O O O O O O O O O O Hf O Hf Hf Hf O O Hf O O O O O O Hf Hf O Hf Hf O O Hf Hf O O Hf Hf Hf O O O Hf O Hf O Hf Hf O O O O O Hf O O Hf O O O O O O O O O O Hf O O O O O Hf O O Hf O O O Hf O O O Y Y O O Lu O O O O Y O O O Lu Y Lu Lu", "tags": "01111111100001010101110111110010001100111110011111000000000100001001011121112222112112211221212212122121211122121112112211112121121122212122222111111111111111111111", "positions_angstrom": [[6.223, 4.49, 6.508], [5.832, 4.285, 9.568], [8.296, 2.812, 10.585], [10.758, 5.235, 14.059], [8.868, 9.161, 15.745], [0.811, 5.889, 10.646], [0.947, 5.02, 9.272], [7.085, 5.134, 15.934], [9.792, 6.189, 11.061], [4.187, 0.811, 5.858], [7.568, 8.087, 5.96], [6.368, 3.982, 8.036], [7.666, 4.291, 5.76], [5.606, 1.081, 13.775], [9.73, 7.758, 7.441], [4.195, 2.195, 11.261], [4.166, 2.169, 8.052], [8.486, 1.438, 13.319], [9.373, 4.705, 7.695], [8.53, 2.57, 12.175], [5.17, 8.164, 19.375], [2.067, 0.214, 11.778], [4.89, 8.663, 6.313], [2.65, 1.748, 11.506], [7.173, 9.49, 12.22], [5.329, 5.795, 9.558], [5.115, 7.921, 11.005], [6.917, 9.771, 10.688], [3.679, 10.112, 8.151], [10.27, 10.38, 7.168], [7.391, 10.516, 9.336], [9.988, 9.17, 8.182], [6.169, 7.696, 6.768], [6.127, 0.39, 8.333], [5.133, 7.402, 9.487], [1.827, 5.396, 13.39], [9.416, 6.224, 5.411], [9.2, 7.764, 5.906], [9.686, 3.31, 9.994], [1.584, 5.096, 11.816], [5.002, 2.139, 12.676], [2.712, 9.604, 10.704], [2.252, 8.447, 9.625], [8.571, 9.499, 8.859], [10.389, 3.931, 8.707], [3.591, 7.751, 8.929], [7.935, 1.462, 9.804], [7.144, 3.947, 10.481], [1.652, 7.27, 10.539], [7.42, 8.034, 12.828], [9.216, 4.729, 6.065], [3.746, 9.859, 6.531], [6.428, 7.874, 8.392], [5.076, 3.48, 5.903], [2.205, 9.547, 5.991], [0.645, 10.102, 5.835], [0.906, 2.618, 6.166], [0.977, 9.071, 8.802], [0.717, 1.18, 5.363], [4.618, 3.488, 10.381], [3.995, 2.358, 6.432], [5.842, 6.102, 6.47], [2.51, 2.918, 6.04], [4.596, 0.791, 8.814], [4.714, 0.92, 10.39], [0.59, 2.769, 7.786], [10.373, 3.712, 5.489], [0.497, 0.17, 11.93], [10.183, 8.895, 5.14], [2.644, 10.063, 13.174], [7.101, 1.618, 14.135], [2.893, 4.318, 13.863], [10.44, 4.289, 21.545], [6.859, 8.314, 17.308], [8.692, 4.261, 18.195], [1.731, 8.207, 19.451], [1.691, 0.154, 21.838], [6.94, 8.063, 22.934], [3.436, 2.816, 22.937], [6.94, 9.536, 21.545], [3.887, 2.96, 17.522], [10.466, 1.748, 19.199], [6.939, 1.564, 21.352], [10.266, 5.677, 17.657], [1.482, 8.93, 15.675], [5.188, 1.52, 23.31], [1.69, 1.524, 23.31], [5.196, 0.445, 19.647], [6.974, 1.698, 19.279], [10.439, 2.818, 22.937], [3.441, 9.539, 21.551], [10.418, 7.018, 19.277], [6.936, 2.815, 22.936], [3.376, 8.258, 17.489], [1.69, 6.772, 23.31], [10.443, 8.067, 22.939], [8.677, 9.644, 17.794], [3.44, 1.567, 21.351], [8.655, 5.685, 19.691], [5.189, 0.153, 21.836], [5.187, 5.401, 21.83], [1.635, 9.64, 17.994], [6.943, 6.813, 21.348], [1.747, 2.957, 19.164], [8.685, 1.52, 23.308], [2.96, 7.604, 15.62], [7.069, 0.422, 17.678], [3.452, 1.78, 19.196], [8.69, 6.77, 23.304], [1.689, 5.406, 21.834], [6.887, 7.12, 19.166], [1.686, 3.967, 23.363], [8.766, 2.89, 19.639], [6.969, 3.183, 17.906], [5.162, 2.939, 19.666], [5.188, 3.961, 23.358], [1.675, 4.516, 17.765], [1.598, 5.69, 19.622], [10.446, 1.569, 21.353], [3.44, 8.065, 22.937], [5.324, 5.676, 19.686], [3.537, 5.502, 17.89], [3.231, 0.377, 17.712], [8.738, 0.385, 19.644], [8.688, 3.962, 23.359], [10.254, 3.133, 17.589], [10.442, 9.539, 21.55], [10.451, 8.312, 17.703], [8.412, 4.203, 15.95], [6.939, 4.286, 21.545], [3.444, 7.024, 19.246], [10.457, 0.36, 17.664], [5.191, 6.768, 23.303], [3.438, 6.816, 21.35], [10.45, 6.818, 21.351], [1.631, 0.416, 19.69], [8.688, 5.401, 21.832], [10.136, 7.84, 13.775], [3.436, 4.289, 21.548], [8.689, 0.151, 21.837], [5.192, 9.21, 23.362], [8.688, 9.211, 23.362], [1.692, 9.215, 23.367], [5.25, 4.268, 18.181], [7.561, 6.322, 14.914], [4.702, 1.07, 15.06], [8.584, 8.207, 19.308], [3.828, 3.105, 15.324], [0.231, 9.865, 13.961], [7.037, 5.693, 17.532], [5.84, 10.068, 13.082], [6.944, 8.329, 15.115], [1.759, 6.189, 16.198], [9.773, 1.506, 14.281], [1.79, 3.386, 16.098], [8.433, -0.094, 12.75], [10.346, 3.355, 15.307], [5.611, 4.494, 15.818], [4.76, 8.118, 14.756], [2.518, 6.921, 13.592], [8.978, 6.446, 12.914], [5.146, 9.75, 17.822], [3.947, 8.402, 12.685], [10.365, 7.214, 15.863]]}, "run_times": ["melt and quench of 2 cells with the learned potential PET-MAD, 64 runs (164 atoms): 2,047 to 5,212 s each on 4 vCPUs (AMD EPYC, Intel Xeon).", "r²SCAN relaxation, 128 runs (164 atoms): 135 to 1,045 s each on 16 vCPUs (AMD EPYC, Intel Xeon).", "HSE06 single point, 4 runs (164 atoms): 810 to 1,024 s each on 16 vCPUs (Intel Xeon)."]}